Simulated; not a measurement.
{"formula": "CsRbAl2F8", "space_group": "R-3", "property": "orbital make-up of the electronic states", "method": {"name": "r²SCAN, with Löwdin's projections of the states", "program": "our DFT code", "known_error": "In our tests on 61 crystals, our DFT code and VASP agreed within 0.05 eV on a centre and 1 point on a share nine times in ten, but another choice of orbitals often changes a share by 10 to 60% of itself, and typically moves a centre by 0.1 eV, or by 0.3 for an early metal's d and 0.7 for a metal's p."}, "notes": ["Our DFT code projects the states on free atoms' orbitals, made orthogonal by Löwdin's method, and our own script averages over energy, so counts and shares are approximate.", "A shell's centre is the mean energy of the middle 80% of its filled states, over all its element's atoms, and its marks are the means around their 10% and 90% points. Its count includes its share of the bonds, so a formally empty shell has one too.", "What a shell has below the lowest energy that is counted, as in the 2s bands of N, O and F, is left out, so its count can be short.", "Energies are from the valence-band top, and states are counted down to −12 eV, or −17 for Cs 5p and Rb 4p. A shell may have gaps between its marks, so its centre is a mean and needn't be a level. Weight in a distant band can pull a mark far out, and the centre too.", "The shares of the highest filled and the lowest empty state are means over any states that are degenerate with them. Those within 0.3 eV can differ, since a flatter band nearby can outweigh that state.", "The empty d shell of Cs isn't projected on, so the other atoms' shares take in part of that weight.", "These states are calculated without spin–orbit coupling, which would split Cs 5p and Rb 4p.", "The remaining notes are on the crystal's structure and ground state.", "The gap of a halide in r²SCAN is typically 25 to 35% too narrow, by our tests."], "caution": "Some of these results are doubtful; see the notes after them.", "values": {"filled_shells": {"Cs 5p": {"electrons_per_atom": 5.9, "centre_eV": -3.78, "lower_mark_eV": -3.9, "upper_mark_eV": -2.3}, "Rb 4p": {"electrons_per_atom": 6.0, "centre_eV": -5.88, "lower_mark_eV": -5.9, "upper_mark_eV": -5.6}, "Al 3p": {"electrons_per_atom": 0.5, "centre_eV": -1.75, "lower_mark_eV": -3.0, "upper_mark_eV": -0.8}, "F 2p": {"electrons_per_atom": 5.7, "centre_eV": -1.07, "lower_mark_eV": -2.5, "upper_mark_eV": -0.2}}, "shares_within_0.3_eV_of_the_valence_band_top_percent": {"F 2p": 99, "the rest": 1}, "shares_within_0.3_eV_of_the_conduction_band_bottom_percent": {"F 2p": 2, "Al 3p": 1, "the rest": 97}, "shares_of_the_highest_filled_state_percent": {"F 2p": 99, "the rest": 1}, "shares_of_the_lowest_empty_state_percent": {"F 2p": 1, "the rest": 99}}, "structure": {"cell": {"a": 6.381, "c": 19.664}, "sites": [["Cs", "3a", 0, 0, 0], ["Rb", "3b", 0, 0, 0.5], ["Al", "6c", 0, 0, 0.2598], ["F", "6c", 0, 0, 0.3454], ["F", "18f", 0.0342, 0.2652, 0.767]], "relaxed_in": "r²SCAN", "starting_structure": "a calculated one from the Alexandria database"}, "ground_state": {"method": "r²SCAN", "program": "our DFT code", "energy_above_hull_meV_per_atom": 112, "magnetic_order": "none"}, "notes_on_the_results": {"notes": ["The highest energy at which Cs 5p holds most of the states is −3.72 eV, and the next band begins 0.55 eV above that. The highest energy at which Rb 4p holds most of the states is −5.82 eV, and the next band begins 1.90 eV above that.", "The rest of the states lies in shells that aren't named, such as most elements' outer s, or in no orbital, as between the atoms. At the conduction-band bottom it is so large that the named shells are a poor description. Most metals' empty p shells aren't projected on, so their neighbours' counts and shares take in part of that weight.", "The remaining notes are on the crystal's structure and ground state.", "The crystal's relaxation moved far from the starting structure."]}, "run_times": {"this_property": ["Our DFT code, r²SCAN single point with density of states (12 atoms, 5×5×5 k-mesh, 11×11×11 k-mesh for the density of states): 10 s on 16 vCPUs (AMD EPYC)."]}}